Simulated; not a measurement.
{"formula": "AgPd3F9", "space_group": "C2/c", "property": "Bader charges", "method": {"name": "r²SCAN, with Bader's analysis of the density", "program": "our DFT code", "known_error": "In our tests on over 100 crystals, our DFT code's and VASP's mean charges of an element differed by 0.01 e in the median, and by about 0.3 e at most, in perchlorates, where our DFT code's match a calculation with all the electrons."}, "notes": ["Sites are numbered by element in the order of the structure's list, and are given only where an element's atoms differ by 0.05 e or more.", "A Bader charge is not an oxidation state: in a salt it's usually smaller, and in an alloy it also counts how the atoms share the space.", "Our own script averages the atoms' charges, and gives any maximum of the density on a bond between two like atoms of a non-metal or metalloid to those atoms.", "Electrons between the atoms, as in an electride, count as an atom's unless the density has a maximum there.", "The remaining notes are on the crystal's structure and ground state.", "Without a U, r²SCAN can turn an insulating oxide or halide with moments into a metal.", "r²SCAN can give a metal moments that are too large, or that the real one lacks, and can choose the wrong order."], "caution": "The crystal's structure or ground state is in some doubt; see the notes after the results.", "values": {"mean_charges_e": {"Ag": 0.9, "Pd": 1.45, "F": -0.58}, "charges_of_unlike_sites_e": {"Pd1": 1.21, "Pd2": 1.57, "F1": -0.63, "F2": -0.59, "F3": -0.57, "F4": -0.59, "F5": -0.56}, "mean_basin_volumes_Å3": {"Ag": 24.7, "Pd": 14.0, "F": 14.2}}, "structure": {"cell": {"a": 17.467, "b": 7.689, "c": 6.13, "beta": 102.49}, "sites": [["Ag", "4c", 0.25, 0.25, 0], ["Pd", "4e", 0, 0.4869, 0.25], ["Pd", "8f", 0.1018, 0.1459, 0.5708], ["F", "4a", 0, 0, 0], ["F", "8f", 0.0773, 0.3294, 0.8167], ["F", "8f", 0.0775, 0.2993, 0.298], ["F", "8f", 0.1476, 0.0149, 0.8473], ["F", "8f", 0.2008, 0.2711, 0.6471]], "relaxed_in": "r²SCAN", "starting_structure": "a calculated one from the Alexandria database"}, "ground_state": {"method": "r²SCAN", "program": "our DFT code", "energy_above_hull_meV_per_atom": 103, "magnetic_order": "ferrimagnetic", "kind_of_order_is_decided_in_this_method": false}, "notes_on_the_results": {"notes": ["The basins leave out 3% of the cell, where the density is under 0.001 electrons per bohr³.", "The remaining notes are on the crystal's structure and ground state.", "The magnetic order is undecided, since the lowest states are too close to rank with confidence.", "A distortion to a lower symmetry strains the crystal by up to 0.9% and shifts atoms by up to 0.05 Å, which is averaged out in the structure that is given."]}, "run_times": {"this_property": ["Our DFT code, r²SCAN single point with Bader charges (52 atoms, 192 k-points, spin-polarised): 8.7 min on 32 vCPUs (AMD EPYC)."]}}